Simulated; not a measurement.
{"formula": "Rb3MnBr5", "space_group": "I4/mcm", "property": "relaxed structure and formation energy", "method": {"name": "r²SCAN+U+rVV10 (U = 1.7 eV on Mn)", "program": "dft", "known_error": "On oxides and halides with a U in our tests, it missed measured formation enthalpies by 0.03 eV per atom and volumes by 2% on average. Its competing phases and elements may have used any of our builds. Put on one zero, their energies agreed within 0.13 meV per atom in nine of ten, but about one magnetic run in fifty ended in another state."}, "notes": ["A learned potential took the relaxation's first steps, and DFT finished it. No distortion of lower symmetry was looked for, except any that an order of spins or orbitals brings, so the crystal may be unstable against one.", "The hull is built from a list of measured and predicted phases of these elements, in the same method. Most of those were relaxed by a learned potential and then loosely by DFT, which in a few left the potential's cell as it was.", "The energies of the metals with a U, and of O₂, F₂ and Cl₂, each have a shift that is fitted to measured formation enthalpies.", "A label such as Rb1 counts that element's sites, in the structure's order.", "The formation energy is relative to bcc Rb, Mn's fitted energy and solid Br₂.", "Our list of phases has no other structure of this formula, so none was compared.", "The relaxed crystal is itself among the listed phases, one from the Materials Project.", "In our tests on five chlorides and bromides, the gap in r²SCAN with a U was up to 1.5 eV too narrow.", "r²SCAN+U+rVV10 can choose the wrong magnetic order, or give one to a crystal that really has none."], "caution": "Some of these results are doubtful; see the notes after them.", "values": {"formation_energy_eV_per_atom": -1.757, "energy_above_hull_meV_per_atom": 13, "band_gap_eV": 4.24, "gap_is_direct": false, "least_direct_gap_eV": 4.32, "density_g_per_cm3": 3.81, "volume_Å3_per_atom": 34.45, "magnetic_order": "antiferromagnetic", "kind_of_order_is_decided_in_this_method": false, "net_moment_μB_per_formula_unit": 0.0, "dimensions_of_bonding": 3, "is_polar": false, "nearest_neighbours_Å": {"Mn–Br": 2.49, "Rb–Br": 3.35}, "neighbours": {"Rb1": "10 Br (8 at 3.74 and 2 at 3.81 Å)", "Rb2": "8 Br (2 at 3.35, 2 at 3.42 and 4 at 3.59 Å)", "Mn": "4 Br at 2.49 Å [MnBr₄ tetrahedron, angles 104 to 112°]", "Br1": "6 Rb (4 at 3.42 and 2 at 3.81 Å)", "Br2": "1 Mn at 2.49 Å and 5 Rb (1 at 3.35, 2 at 3.59 and 2 at 3.74 Å)"}, "shortest_distances_of_other_pairs_Å": {"Rb–Rb": 3.93}, "lowest_mixture_of_other_formulas": [{"formula": "Rb4MnBr6", "space_group": "R-3c", "share_of_atoms": 0.815, "formation_energy_eV_per_atom": -1.812, "structure_is_by_analogy": true}, {"formula": "RbMnBr3", "space_group": "Pnma", "share_of_atoms": 0.185, "formation_energy_eV_per_atom": -1.585, "structure_is_by_analogy": true}], "energy_above_that_mixture_meV_per_atom": 13}, "structure": {"cell": {"a": 9.023, "c": 15.232}, "sites": [["Rb", "4a", 0, 0, 0.25], ["Rb", "8h", 0.1539, 0.6539, 0], ["Mn", "4b", 0, 0.5, 0.25], ["Br", "4c", 0, 0, 0], ["Br", "16l", 0.1541, 0.6541, 0.3504]], "relaxed_in": "r²SCAN+U+rVV10 (U = 1.7 eV on Mn)", "before_relaxation": {"source": "a calculated one from the Materials Project", "space_group": "I4/mcm", "cell": {"a": 9.258, "c": 15.2}, "sites": [["Rb", "4a", 0, 0, 0.25], ["Rb", "8h", 0.159, 0.659, 0], ["Mn", "4b", 0, 0.5, 0.25], ["Br", "4c", 0, 0, 0], ["Br", "16l", 0.1494, 0.6494, 0.3502]]}}, "notes_on_the_results": {"notes": ["The lowest orders that were compared lie within 1 meV per magnetic atom of each other, so in this method the crystal would order only below about 10 K, if at all, unless other pairs of spins couple more strongly.", "The magnetic order is undecided, since the lowest states are too close to rank with confidence.", "The gap depends on the order: in r²SCAN+U+rVV10 and on the same k-points, another state, with a net moment of 5.0 μB per formula unit, has a gap that is 0.15 eV narrower.", "Occupations of the d shells' natural orbitals, out of 1 for each spin, with U = 1.7 eV on Mn: Mn, majority 1.00 × 3, 0.99 × 2 and minority 0.08 × 2, 0.07, 0.04 × 2.", "The band gap is indirect, from the zone-boundary point k = (0, 0, 1) to Γ. The least direct gap lies at Γ. Here k is in the reciprocal axes of the conventional cell."]}, "run_times": {"relaxation_and_ground_state": ["r²SCAN+U+rVV10 single point, 4 runs (18 atoms, spin-polarised): from 27 s (16 k-points, light settings) to 40 s (16 k-points) on 4 vCPUs (Intel Xeon), summing to 2.1 min.", "r²SCAN+U+rVV10 single point, 7 runs (spin-polarised): from 10 s (36 atoms, 16 k-points, light settings) to 26 s (18 atoms, 75 k-points) on 16 vCPUs, summing to 1.9 min.", "r²SCAN+U+rVV10 relaxation (18 atoms, 16 k-points, spin-polarised, 6 steps): 28 s on 16 vCPUs (Intel Xeon).", "r²SCAN+U+rVV10 single point with band energies, 3 runs (18 atoms, 75 k-points, spin-polarised): from 25 s (bands at 6 k-points) to 54 s (bands at 37 k-points) on 16 vCPUs (Intel Xeon), summing to 1.8 min.", "Together these used 74 vCPU-minutes."]}}